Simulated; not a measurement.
{"formula": "Cs5PaS5", "space_group": "C2", "property": "relaxed structure and formation energy", "method": {"name": "r²SCAN+rVV10", "program": "dft", "known_error": "On compounds of Pa to Cm in our tests, with or without rVV10, it missed over 50 measured formation enthalpies by 0.07 to 0.08 eV per atom and 147 volumes by 2.2% on average. Its competing phases and elements may have used any of our builds. Put on one zero, their energies agreed within 0.13 meV per atom in nine of ten, but about one magnetic run in fifty ended in another state."}, "notes": ["DFT took every step of the relaxation. No distortion of lower symmetry was looked for, except any that an order of spins or orbitals brings, so the crystal may be unstable against one.", "The values with spin–orbit coupling rest on a further run, with no atom moved. All the others leave it out. With Pa to Cm we haven't tested the coupling's effect on the formation energy against measurement, and it can differ much between functionals and between programs.", "The hull is built from a list of measured and predicted phases of these elements, in the same method. Most of those were relaxed by a learned potential and then loosely by DFT, which in a few left the potential's cell as it was.", "In our tests the cohesive energies of Th to Cm missed by up to 1 eV per atom.", "A label such as Cs1 counts that element's sites, in the structure's order.", "The formation energy is relative to bcc Cs, tetragonal Pa and orthorhombic S₈.", "Few compounds of Pa have been made, so a missing competing phase is likelier than usual.", "Protactinium has no stable isotope, so this crystal is radioactive.", "The gap in r²SCAN+rVV10 is typically 20 to 30% too narrow, by our tests.", "With spin–orbit coupling a gap in r²SCAN+rVV10 is usually too narrow, so it needn't be nearer the real one than the gap without."], "caution": "Some of these results are doubtful; see the notes after them.", "structure": {"cell": {"a": 15.334, "b": 6.575, "c": 8.933, "beta": 110.38}, "sites": [["Cs", "2a", 0, 0, 0], ["Cs", "4c", 0.168, 0.6192, 0.3171], ["Cs", "4c", 0.2014, 0.6504, 0.8081], ["Pa", "2b", 0, 0.183, 0.5], ["S", "2b", 0, 0.5745, 0.5], ["S", "4c", 0.129, 0.1212, 0.3757], ["S", "4c", 0.1292, 0.1536, 0.7861]], "relaxed_in": "r²SCAN+rVV10", "before_relaxation": {"source": "a guess, made by putting other elements into another crystal's structure, and relaxing or resizing it with learned potentials", "space_group": "C2", "cell": {"a": 15.269, "b": 6.926, "c": 9.349, "beta": 109.7}, "sites": [["Cs", "2a", 0, 0, 0], ["Cs", "4c", 0.1687, 0.5039, 0.3368], ["Cs", "4c", 0.1904, 0.5083, 0.8082], ["Pa", "2b", 0, 0.0512, 0.5], ["S", "2b", 0, 0.4185, 0.5], ["S", "4c", 0.1265, 0.0018, 0.3711], ["S", "4c", 0.132, 0.0076, 0.7683]]}}, "values": {"formation_energy_eV_per_atom": -1.556, "energy_above_hull_meV_per_atom": 5, "cohesive_energy_eV_per_atom": 3.93, "band_gap_eV": 2.18, "gap_is_direct": false, "least_direct_gap_eV": 2.21, "density_g_per_cm3": 4.15, "volume_Å3_per_atom": 38.38, "magnetic_order": "none", "formation_energy_with_spin_orbit_eV_per_atom": -1.563, "band_gap_with_spin_orbit_eV": 1.97, "least_direct_gap_with_spin_orbit_eV": 1.98, "dimensions_of_bonding": 3, "is_polar": true, "nearest_neighbours_Å": {"Pa–S": 2.57, "Cs–S": 3.34}, "neighbours": {"Cs1": "4 S (2 at 3.34 and 2 at 3.35 Å) [CsS₄, all to one side, with angles of 67, 104, 145 and 152°]", "Cs2": "5 S at 3.36 to 3.54 Å", "Cs3": "5 S at 3.38 to 3.65 Å [distorted CsS₅ square pyramid]", "Pa": "5 S (1 at 2.57, 2 at 2.62 and 2 at 2.64 Å) [PaS₅ square pyramid]", "S1": "1 Pa at 2.57 Å and 4 Cs (2 at 3.38 and 2 at 3.51 Å)", "S2 and S3": "1 Pa at 2.62 to 2.64 Å and 5 Cs at 3.34 to 3.65 Å"}, "shortest_distances_of_other_pairs_Å": {"Cs–Cs": 3.98}, "lowest_mixture_of_other_formulas": [{"formula": "Cs3PaS4", "space_group": "Cmmm", "share_of_atoms": 0.727, "formation_energy_eV_per_atom": -1.668, "structure_is_from": "Alexandria"}, {"formula": "Cs2S", "space_group": "Pnma", "share_of_atoms": 0.273, "formation_energy_eV_per_atom": -1.279, "structure_is_from": "the Materials Project"}], "energy_above_that_mixture_meV_per_atom": 5}, "notes_on_the_results": {"notes": ["The crystal's relaxation moved far from the starting structure.", "No moments survive from a start with parallel spins.", "The band gap is indirect, from a point near k = (0.56, 0.24, −0.49) to the zone-boundary point k = (1, 0, 0). The least direct gap lies at the zone-boundary point k = (0.5, 0.5, −0.5). Here k is in the reciprocal axes of the conventional cell."]}, "run_times": {"relaxation_and_ground_state": ["The learned potential PET-MAD, first guess at the structure, which DFT may not use (11 atoms): 16 s on 4 vCPUs (AMD EPYC).", "r²SCAN+rVV10 single point, 3 runs (11 atoms): from 6 s (15 k-points) to 15 s (30 k-points, spin-polarised) on 4 vCPUs (AMD EPYC), summing to 36 s.", "r²SCAN+rVV10 relaxation, 4 runs (11 atoms): from 10 s (96 k-points, 2 steps) to 39 s (30 k-points, 7 steps) on 16 vCPUs, summing to 84 s.", "r²SCAN+rVV10 relaxation (11 atoms, 15 k-points, 8 steps): 15 s on 4 vCPUs (AMD EPYC).", "r²SCAN+rVV10 single point with band energies, 3 runs (11 atoms, 30 k-points): from 7 s (bands at 52 k-points) to 9 s (bands at 75 k-points) on 16 vCPUs (AMD EPYC), summing to 23 s.", "r²SCAN+rVV10+SOC single point with band energies, 2 runs (11 atoms, 15 k-points): 9 s (bands at 11 k-points) and 12 s (with a search for the band edges over many further k-points) on 16 vCPUs (AMD EPYC).", "Together these used 39 vCPU-minutes."]}}